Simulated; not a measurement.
{"formula": "Ba2Sb", "space_group": "I4/mmm", "property": "plasma frequency and Fermi velocity", "method": {"name": "r²SCAN+rVV10", "program": "The DFT code and BoltzTraP2 26.3.1", "known_error": "In our tests on 28 metals, its plasma frequencies missed the measured ones by 13% in the median and were mostly too high, most of all in the magnets Fe and FeSn, at 1.7 and 2.6 times the measured."}, "caution": "Some of these results are doubtful; see the notes after them.", "values": {"plasma_frequency_eV": null, "rms_fermi_velocity_1e5_m_per_s": null, "resistivity_times_mean_free_path_1e-16_ohm_m2": null}, "structure": {"cell": {"a": 5.195, "c": 18.937}, "sites": [["Ba", "4c", 0, 0.5, 0], ["Ba", "4e", 0, 0, 0.1803], ["Sb", "4e", 0, 0, 0.3661]], "relaxed_in": "r²SCAN+rVV10", "starting_structure": "a calculated one from the Materials Project"}, "ground_state": {"method": "r²SCAN+rVV10", "program": "dft", "energy_above_hull_meV_per_atom": 22, "magnetic_order": "none"}, "notes_on_the_results": {"notes": ["BoltzTraP2 interpolated the bands from 1368 irreducible k-points. The sums over the Fermi surface are at 300 K, without spin–orbit coupling. The plasma frequency is Drude's, unscreened. All electrons are taken to have one mean free path λ, which isn't calculated. Correlations that make electrons heavier are left out. The figures below failed a check, so they are only a guide, and aren't given as values.", "The plasma frequency is 2.35 eV in the ab plane and 0.54 along c, with a root mean square of 1.94. The root-mean-square velocity is 3.59 × 10⁵ m/s.", "The resistivity times λ is 34.4 × 10⁻¹⁶ Ω m² in the ab plane and 477 along c, with a harmonic mean of 49.9.", "These figures aren't settled: between the two densest k-meshes that were used, the lowest, the middle and the highest plasma frequency differ by 0.04, 0.17 and 0.17 eV, and their root mean square by 7%.", "A check of the slopes at some points suggests that the interpolation makes the plasma frequency about 5% too low."]}, "run_times": {"this_property": ["r²SCAN+rVV10 single point with band energies (6 atoms, 243 k-points, bands at 46 k-points): 19 s on 4 vCPUs (AMD EPYC).", "r²SCAN+rVV10 single point with band energies, 8 runs (6 atoms, 243 k-points): from 8 s (bands at 212 k-points) to 39 s (bands at 1,368 k-points) on 16 vCPUs (AMD EPYC), summing to 2.2 min.", "BoltzTraP2, band interpolation and Boltzmann transport, 5 runs (6 atoms, 4 bands): from 2 s (46 irreducible k-points) to 12 s (1,368 irreducible k-points) on 4 vCPUs (Intel Xeon), summing to 23 s.", "Together these used 39 vCPU-minutes."]}}